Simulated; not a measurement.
{"formula": "Hf4AlP", "space_group": "P4/mcc", "property": "orbital make-up of the electronic states", "method": {"name": "r²SCAN, with Löwdin's projections of the states", "program": "our DFT code", "known_error": "In our tests on 61 crystals, our DFT code and VASP agreed within 0.05 eV on a centre and 1 point on a share nine times in ten, but another choice of orbitals often changes a share by 10 to 60% of itself, and typically moves a centre by 0.1 eV, or by 0.3 for an early metal's d and 0.7 for a metal's p."}, "notes": ["Our DFT code projects the states on free atoms' orbitals, made orthogonal by Löwdin's method, and our own script averages over energy, so counts and shares are approximate.", "A shell's centre is the mean energy of the middle 80% of its filled states, over all its element's atoms, and its marks are the means around their 10% and 90% points. Its count includes its share of the bonds, so a formally empty shell has one too.", "Energies are from the Fermi level, and states are counted down to −17 eV. A shell may have gaps between its marks, so its centre is a mean and needn't be a level. Weight in a distant band can pull a mark far out, and the centre too.", "Densities of states are of both spins, and are converged to about 5%, except beside narrow peaks and in dips. Those at the Fermi level are averaged over about 0.1 eV, so beside a steep edge they take in its tail.", "The rest of the states lies in shells that aren't named, such as most elements' outer s, or in no orbital, as between the atoms. Most metals' empty p shells aren't projected on, so their neighbours' counts and shares take in part of that weight.", "These states are calculated without spin–orbit coupling, which would split Hf 5d."], "values": {"filled_shells": {"Hf 5d": {"electrons_per_atom": 3.1, "centre_eV": -1.63, "lower_mark_eV": -5.1, "upper_mark_eV": -0.4}, "Al 3p": {"electrons_per_atom": 2.4, "centre_eV": -2.44, "lower_mark_eV": -5.7, "upper_mark_eV": -0.5}, "P 3p": {"electrons_per_atom": 3.6, "centre_eV": -4.56, "lower_mark_eV": -7.2, "upper_mark_eV": -1.9}}, "states_at_the_fermi_level_per_eV_per_atom": 0.39, "mean_states_per_eV_per_atom_in_ranges_from_the_fermi_level": {"−1.5 to 0 eV": 1.02, "−0.3 to 0 eV": 0.58, "0 to 0.3 eV": 0.33, "0 to 1.5 eV": 0.46}, "shares_at_the_fermi_level_percent": {"Hf 5d": 79, "Al 3p": 9, "P 3p": 3, "the rest": 9}, "states_at_the_fermi_level_per_eV_per_atom_of_its_element": {"Hf 5d": 0.46, "Al 3p": 0.21, "P 3p": 0.068}}, "structure": {"cell": {"a": 6.553, "c": 5.263}, "sites": [["Hf", "8m", 0.1632, 0.3523, 0], ["Al", "2a", 0, 0, 0.25], ["P", "2c", 0.5, 0.5, 0.25]], "relaxed_in": "r²SCAN", "starting_structure": "a calculated one from the Alexandria database"}, "ground_state": {"method": "r²SCAN", "program": "our DFT code", "energy_above_hull_meV_per_atom": 28, "magnetic_order": "none"}, "notes_on_the_results": {"notes": ["Within 1.5 eV of the Fermi level the density of states, per eV and atom and averaged over about 0.1 eV, is highest (1.58) at −0.70 eV. It stays above half of that from −1.43 to −0.33 eV. Within 1.5 eV of the Fermi level it is lowest (0.32) at +0.15 eV."]}, "run_times": {"this_property": ["Our DFT code, r²SCAN single point with density of states (12 atoms, 252 k-points, 1,300-point k-mesh for the density of states): 48 s on 16 vCPUs (Intel Xeon)."]}}